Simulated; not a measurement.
{"formula": "Ba3(BO3)P", "space_group": "P6_3/mmc", "property": "point defect", "of": {"defect": "P vacancy"}, "method": {"name": "DD-RSH-CAM supercell at one k-point, with the atoms held where r²SCAN left them after a search in PBEsol, and corrected for its size", "program": "VASP 6.6.1, with our DFT code for the band gap and the permittivities, and pydefect 0.10.1 for the correction", "known_error": "Seven anion vacancies' levels were 0.2 eV from measured ones on average."}, "notes": ["Charges from +3 to +1 were calculated, in a supercell of 48 atoms whose images lie 9.6 Å apart. There, at one mean-value k-point, away from Γ, VASP relaxed five defect structures with PBEsol, and then, with r²SCAN, the best at each charge that the defect held. A relaxation stops, often at its first step in the second functional, once it is predicted to gain under 4 meV more in the first or 8 meV in the second, and that gain is counted. One that runs out of steps may have up to 50 meV left. The size correction (after Kumagai and Oba) uses a static permittivity of 14.5 to 15.4 by axis.", "In our tests on nine oxides of Zn, Cd or main-group metals, DD-RSH-CAM's gap was always wider than the measured one, by 0.7 eV on average. So this gap may be too wide, and levels may lie nearer one edge or both than is given.", "The remaining notes are on the crystal's structure and ground state.", "The gap in r²SCAN is typically 20 to 30% too narrow, by our tests."], "caution": "Some of these results are doubtful; see the notes after them.", "values": {"host_band_gap_eV": 2.88, "stable_charges": [3, 2, 1, 0], "further_charges_may_be_stable": true, "transition_levels": [{"charges": "+3/+2", "above_valence_band_eV": 0.02, "below_conduction_band_eV": 2.86}, {"charges": "+2/+1", "above_valence_band_eV": 1.17, "below_conduction_band_eV": 1.71}, {"charges": "+1/0", "above_valence_band_eV": null, "below_conduction_band_eV": null}]}, "structure": {"cell": {"a": 5.515, "c": 13.615}, "sites": [["Ba", "2b", 0, 0, 0.25], ["Ba", "4f", "1/3", "2/3", 0.5989], ["B", "2c", "1/3", "2/3", 0.25], ["P", "2a", 0, 0, 0], ["O", "6h", 0.4785, 0.957, 0.25]], "relaxed_in": "r²SCAN", "starting_structure": "a measured one from the Crystallography Open Database"}, "ground_state": {"method": "r²SCAN", "program": "our DFT code", "energy_above_hull_meV_per_atom": 0, "magnetic_order": "none"}, "notes_on_the_results": {"notes": ["VASP then ran DD-RSH-CAM on three of the defect's structures and on the perfect cell, with the atoms held. Those are the states that were stable in r²SCAN or might become so, and the hybrid hasn't tested any other charge. The valence-band top is the perfect cell's highest level, moved by r²SCAN's step from its k-point to the true top, and the gap of 2.9 eV is DD-RSH-CAM's by our DFT code. DD-RSH-CAM's share of exact exchange falls from 100% at short range to 21% at long range, which is the inverse of the crystal's electronic permittivity, and is half way between at 0.4 Å.", "As the Fermi level rises through the gap, the defect's charge goes from +3 to +2, then +1, then 0. (+3/+2) lies 0.02 eV above the valence-band top and 2.86 eV below the conduction-band bottom. (+2/+1) lies 1.17 eV above the valence-band top and 1.71 eV below the conduction-band bottom. (+1/0) isn't settled: at a charge of 0, its electron might trap itself in so polar a crystal, and no distortion that would trap it was calculated. It isn't known whether the defect can turn negative.", "Counting from the valence-band top, the study from r²SCAN's energies, in HSE06's gap of 2.3 eV, has (+2/+1) at 0.89 eV; (+1/0) not settled. That puts (+2/+1) 1.38 eV below HSE06's conduction-band bottom.", "At a charge of +3, its 8 nearest Ba (at first 3.40 to 3.46 Å away) move about 0.25 Å outwards. At a charge of +2, with one unpaired electron, its 8 nearest Ba (at first 3.40 to 3.46 Å away) move about 0.15 Å outwards. At a charge of +1, its 8 nearest Ba (at first 3.40 to 3.46 Å away) move about 0.1 Å outwards.", "That near the valence-band top, and at so high a charge, (+3/+2) may not lie in the gap at all, given the error of the correction for the cell's size."]}, "run_times": {"this_property": ["Our DFT code, r²SCAN DFPT permittivity and Born charges with their ground state (16 atoms, 50 k-points, further k-points of its own for the field's response): 30 s on 16 vCPUs (AMD EPYC).", "Our DFT code, RPA@r²SCAN dielectric matrix at one q-point with its ground state (16 atoms, 4 k-points, 1,496 empty bands, 150 eV screening cutoff): 76 s on 16 vCPUs (Intel Xeon).", "Our DFT code, DD-RSH-CAM single point (16 atoms, 32 k-points): 41 s on 16 vCPUs (AMD EPYC).", "Our DFT code, DD-RSH-CAM's screened stand-in single point with band energies (16 atoms, 32 k-points, bands at 1 k-point): 53 s on 16 vCPUs (AMD EPYC).", "Our DFT code, r²SCAN single point (16 atoms, 32 k-points): 7 s on 4 vCPUs (AMD EPYC).", "Our DFT code, HSE06 single point with band energies (16 atoms, 32 k-points, bands at 1 k-point): 40 s on 16 vCPUs (AMD EPYC).", "Our DFT code, r²SCAN single point with band energies (16 atoms, 81 k-points, bands at 4 k-points): 11 s on 4 vCPUs (AMD EPYC).", "Our DFT code, r²SCAN DFPT Γ-point phonons, permittivity and Born charges with their ground state (16 atoms, 50 k-points, further k-points of its own for the field's response): 51 s on 16 vCPUs (AMD EPYC).", "pydefect, finite-size charge corrections, 13 runs: 2 to 4 s each on 4 vCPUs, summing to 30 s.", "Its runs, timed or not, include those on the perfect crystal, and the semilocal search for the defect's structures."]}}